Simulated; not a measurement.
{"formula": "Ba3Pd4In2", "space_group": "C2/m", "property": "orbital make-up of the electronic states", "method": {"name": "r²SCAN, with Löwdin's projections of the states", "program": "our DFT code", "known_error": "In our tests on 61 crystals, our DFT code and VASP agreed within 0.05 eV on a centre and 1 point on a share nine times in ten, but another choice of orbitals often changes a share by 10 to 60% of itself, and typically moves a centre by 0.1 eV, or by 0.3 for an early metal's d and 0.7 for a metal's p."}, "notes": ["Our DFT code projects the states on free atoms' orbitals, made orthogonal by Löwdin's method, and our own script averages over energy, so counts and shares are approximate.", "A shell's centre is the mean energy of the middle 80% of its filled states, over all its element's atoms, and its marks are the means around their 10% and 90% points. Its count includes its share of the bonds, so a formally empty shell has one too.", "Energies are from the Fermi level, and states are counted down to −12 eV, or −17 for Ba 5p, In 5s and In 5p. A shell may have gaps between its marks, so its centre is a mean and needn't be a level. Weight in a distant band can pull a mark far out, and the centre too.", "Densities of states are of both spins, and are converged to about 5%, except beside narrow peaks and in dips. Those at the Fermi level are averaged over about 0.1 eV, so beside a steep edge they take in its tail.", "The rest of the states lies in shells that aren't named, such as most elements' outer s, or in no orbital, as between the atoms. Most metals' empty p shells aren't projected on, so their neighbours' counts and shares take in part of that weight.", "The empty d shell of Ba is projected on for the shares, and not for the counts.", "The d shell of Ba is wide enough to take in part of the neighbours' states, so its weight at the Fermi level can be too high.", "These states are calculated without spin–orbit coupling, which would split Ba 5p and In 5p."], "structure": {"cell": {"a": 12.432, "b": 4.584, "c": 9.231, "beta": 111.43}, "sites": [["Ba", "2a", 0, 0, 0], ["Ba", "4i", 0.3737, 0, 0.2932], ["Pd", "4i", 0.0936, 0, 0.4343], ["Pd", "4i", 0.2814, 0, 0.926], ["In", "4i", 0.325, 0, 0.6549]], "relaxed_in": "r²SCAN", "starting_structure": "a calculated one from the Alexandria database"}, "values": {"filled_shells": {"Ba 5p": {"electrons_per_atom": 5.9, "centre_eV": -13.77, "lower_mark_eV": -14.2, "upper_mark_eV": -13.2}, "Pd 4d": {"electrons_per_atom": 9.6, "centre_eV": -2.72, "lower_mark_eV": -3.4, "upper_mark_eV": -1.9}, "In 5s": {"electrons_per_atom": 1.5, "centre_eV": -5.35, "lower_mark_eV": -6.9, "upper_mark_eV": -1.1}, "In 5p": {"electrons_per_atom": 2.2, "centre_eV": -2.32, "lower_mark_eV": -6.3, "upper_mark_eV": -0.3}}, "states_at_the_fermi_level_per_eV_per_atom": 0.43, "mean_states_per_eV_per_atom_in_ranges_from_the_fermi_level": {"−1.5 to 0 eV": 0.4, "−0.3 to 0 eV": 0.41, "0 to 0.3 eV": 0.47, "0 to 1.5 eV": 0.64}, "shares_at_the_fermi_level_percent": {"Ba 5d": 33, "In 5p": 30, "Pd 4d": 16, "In 5s": 4, "the rest": 18}, "states_at_the_fermi_level_per_eV_per_atom_of_its_element": {"Ba 5d": 0.42, "Pd 4d": 0.15, "In 5s": 0.068, "In 5p": 0.57}}, "ground_state": {"method": "r²SCAN", "program": "our DFT code", "energy_above_hull_meV_per_atom": 51, "magnetic_order": "none"}, "notes_on_the_results": {"notes": ["Within 1.5 eV of the Fermi level the density of states, per eV and atom and averaged over about 0.1 eV, is highest (0.81) at the upper end of that range. Within 1.5 eV of the Fermi level it is lowest (0.28) at −0.85 eV.", "The remaining notes are on the crystal's structure and ground state.", "Another structure of this formula, one from Alexandria in space group C2/m too but with its atoms arranged differently, lies 39 meV per atom below the crystal."]}, "run_times": {"this_property": ["Our DFT code, r²SCAN single point with density of states, 2 runs (9 atoms, 256 k-points, 2,048-point k-mesh for the density of states): 40 to 52 s each on 16 vCPUs (AMD EPYC).", "Of these, the runs added for the analysis of the shells (methods run: r²SCAN) used 11 vCPU-minutes.", "Of these, the runs added for the analysis of the Fermi level (methods run: r²SCAN) used 14 vCPU-minutes.", "A calculation may also rest on runs that weren't added for it."]}}